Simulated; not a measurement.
{"formula": "CaCuGa2Al", "space_group": "I-4m2", "property": "orbital make-up of the electronic states", "method": {"name": "r²SCAN, with Löwdin's projections of the states", "program": "our DFT code", "known_error": "In our tests on 61 crystals, our DFT code and VASP agreed within 0.05 eV on a centre and 1 point on a share nine times in ten, but another choice of orbitals often changes a share by 10 to 60% of itself, and typically moves a centre by 0.1 eV, or by 0.3 for an early metal's d and 0.7 for a metal's p."}, "notes": ["Our DFT code projects the states on free atoms' orbitals, made orthogonal by Löwdin's method, and our own script averages over energy, so counts and shares are approximate.", "A shell's centre is the mean energy of the middle 80% of its filled states, over all its element's atoms, and its marks are the means around their 10% and 90% points. Its count includes its share of the bonds, so a formally empty shell has one too.", "Energies are from the Fermi level, and states are counted down to −12 eV, or −17 for Ga 4s, Ga 4p and Al 3p. A shell may have gaps between its marks, so its centre is a mean and needn't be a level. Weight in a distant band can pull a mark far out, and the centre too.", "Densities of states are of both spins, and are converged to about 5%, except beside narrow peaks and in dips. Those at the Fermi level are averaged over about 0.1 eV, so beside a steep edge they take in its tail.", "The rest of the states lies in shells that aren't named, such as most elements' outer s, or in no orbital, as between the atoms. Most metals' empty p shells aren't projected on, so their neighbours' counts and shares take in part of that weight.", "The empty d shell of Ca is projected on for the shares, and not for the counts.", "The d shell of Ca is wide enough to take in part of the neighbours' states, so its weight at the Fermi level can be too high."], "values": {"filled_shells": {"Cu 3d": {"electrons_per_atom": 9.7, "centre_eV": -3.09, "lower_mark_eV": -3.8, "upper_mark_eV": -2.2}, "Ga 4s": {"electrons_per_atom": 1.2, "centre_eV": -6.77, "lower_mark_eV": -9.1, "upper_mark_eV": -2.3}, "Ga 4p": {"electrons_per_atom": 2.7, "centre_eV": -2.62, "lower_mark_eV": -6.4, "upper_mark_eV": -0.5}, "Al 3p": {"electrons_per_atom": 2.3, "centre_eV": -3.53, "lower_mark_eV": -7.9, "upper_mark_eV": -0.7}}, "states_at_the_fermi_level_per_eV_per_atom": 0.36, "mean_states_per_eV_per_atom_in_ranges_from_the_fermi_level": {"−1.5 to 0 eV": 0.46, "−0.3 to 0 eV": 0.4, "0 to 0.3 eV": 0.3, "0 to 1.5 eV": 0.21}, "shares_at_the_fermi_level_percent": {"Ga 4p": 52, "Ca 3d": 17, "Al 3p": 13, "Cu 3d": 8, "Ga 4s": 3, "the rest": 7}, "states_at_the_fermi_level_per_eV_per_atom_of_its_element": {"Ca 3d": 0.31, "Cu 3d": 0.14, "Ga 4s": 0.024, "Ga 4p": 0.47, "Al 3p": 0.24}}, "structure": {"cell": {"a": 4.078, "c": 11.016}, "sites": [["Ca", "2a", 0, 0, 0], ["Cu", "2c", 0, 0.5, 0.25], ["Ga", "4e", 0, 0, 0.3865], ["Al", "2d", 0, 0.5, 0.75]], "relaxed_in": "r²SCAN", "starting_structure": "a calculated one from the Alexandria database"}, "ground_state": {"method": "r²SCAN", "program": "our DFT code", "energy_above_hull_meV_per_atom": 43, "magnetic_order": "none"}, "notes_on_the_results": {"notes": ["Within 1.5 eV of the Fermi level the density of states, per eV and atom and averaged over about 0.1 eV, is highest (0.59) at −1.05 eV. Within 1.5 eV of the Fermi level it is lowest (0.17) at +0.65 eV."]}, "run_times": {"this_property": ["Our DFT code, r²SCAN single point with density of states, 2 runs (5 atoms, 9×9×9 k-mesh, 17×17×17 k-mesh for the density of states): 50 to 54 s each on 4 vCPUs (AMD EPYC).", "Of these, the runs added for the analysis of the shells (methods run: r²SCAN) used 3.3 vCPU-minutes.", "Of these, the runs added for the analysis of the Fermi level (methods run: r²SCAN) used 3.6 vCPU-minutes.", "A calculation may also rest on runs that weren't added for it."]}}